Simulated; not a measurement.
{"guest": "Br", "face": "C49-TiSi₂(021)", "about": "Br in place of Ti, from the face inwards. That bears on whether it gathers at the face of a growing film of TiSi2, or is buried in it. The face was cut from the crystal with a = 3.54, b = 13.59, c = 3.57 Å, with Si outermost. By rev-vdW-DF2's static energies this ending would take up more Si even at the film's Si-poor limit, so the real face would probably be partly covered.", "method": "Plane-wave PAW DFT in VASP 6.6.1, with its usual datasets at 450 eV. rev-vdW-DF2 made the structures, from the proposals of the learned potential PET-MAD. RPBE, BEEF-vdW and r²SCAN+rVV10 are single points on those, with all lengths scaled to each one's own lattice. The face is an ideal one, in a small cell with no other defect, and energies are electronic unless they say otherwise. The slab is Ti24Si48, 11.8 Å thick with its lowest 24 atoms held, in a cell of 0.81 nm² by 25.3 Å. Its k-mesh is 2×2 shifted for structures and 4×4 shifted for energies, which are extrapolated from a Gaussian smearing of 0.2 eV, and have a dipole correction. The slab's runs have no spin, and each state was tested for a magnet from one start in rev-vdW-DF2. Against rev-vdW-DF2's, lengths are +0.8% in RPBE, -0.1% in BEEF-vdW, -0.4% in r²SCAN+rVV10. The guest is counted from HBr less ½ H2, in the gas, and the atom that it replaces from solid Ti, which needn't be in equilibrium with this compound.", "search": "One Ti atom was replaced in each of 4 of its planes. At each site, PET-MAD relaxed 32 starts up to 1.5 Å off the site, and DFT the lowest one or two that stayed within 2.4 Å of it and left the other atoms on theirs. Any structure in which whole planes of the film had slid was set aside, even if lower, since these values are for the unfaulted film. The guest may be lower between the atoms, on top of the face, or where a neighbour has filled the site, none of which is sought here, and nor is any barrier.", "known_errors": ["Our check against measurements, mostly quoted ones, had only lone atoms in pure metals, with no halogen and only two on a lattice site. It added the interstitials' zero-point energies. For the deepest H's energy against the enthalpy of solution in the bulk, in 14 cases (H), rev-vdW-DF2 was off by a mean 0.11 eV (24% of their mean size), and by 21% in the changes between them, which met our mark. The first figure is 42% in RPBE, 52% in BEEF-vdW and 23% in r²SCAN+rVV10. For the face's state against the deepest, beside the enthalpy of segregation, in 15 cases (C, S, Si and H), rev-vdW-DF2 was off by a mean 0.29 eV (23% of their mean size), and by 56% in the changes between them, which missed our mark. The first figure is 25% in RPBE, 25% in BEEF-vdW and 30% in r²SCAN+rVV10. Those on a lattice site were off by 0.70 eV (50%) and 0.75 eV (79%), against measurements that we had marked beforehand as weak.", "In random samples, the differences between a case's states and tops moved by a mean 0.01 eV (1% of their mean size) and at most 0.10 eV, in 174 cases, with two more k-points each way in rev-vdW-DF2. Lone atoms' formation energies then moved by a mean 0.01 eV (1% of their mean size) and at most 0.14 eV, in 171 cases. The Bader charges' grid wasn't tested.", "Our DFT code, a second code with its own datasets, differed on the energies between states and tops by a mean 0.02 eV (1% of their mean size) and at most 0.14 eV, in 122 cases, and in r²SCAN+rVV10 by a mean 0.02 eV (1% of their mean size) and at most 0.15 eV, in 122 cases. It didn't repeat the formation energies.", "On lattice sites, a larger slab moved those differences in rev-vdW-DF2 by a mean 0.11 eV (13% of their mean size) and at most 0.53 eV, in 18 cases, and the formation energies by a mean 0.09 eV (5% of their mean size) and at most 0.59 eV, in 20 cases.", "Between the atoms, a larger slab moved those differences in rev-vdW-DF2 by a mean 0.08 eV (4% of their mean size) and at most 0.37 eV, in 9 cases, and the formation energies by a mean 0.05 eV (4% of their mean size) and at most 0.20 eV, in 9 cases.", "With three times the starts, on the same potential, 1 of 119 states and 1 of 15 tops were new or over 0.05 eV lower."], "sites": [{"site_under_the_outermost_atoms_Å": 1.0, "outcome": "No minimum was found with the guest on that site. DFT's starts ended 2 with the guest over 2.4 Å from the site."}, {"site_under_the_outermost_atoms_Å": 1.3, "outcome": "No minimum was found with the guest on that site. DFT's starts ended 2 with the guest over 2.4 Å from the site."}, {"site_under_the_outermost_atoms_Å": 4.2, "the_guest_lies": "beside or over the vacancy, rather than in it", "formation_energy_eV": {"rev-vdW-DF2": 6.53, "RPBE": 7.12, "BEEF-vdW": 7.08, "r²SCAN+rVV10": 7.27, "range": "0.74 eV, 11% of their mean size", "signs": "agree"}, "energy_over_that_at_4.5_Å_eV": {"rev-vdW-DF2": 0.14, "RPBE": 0.13, "BEEF-vdW": 0.12, "r²SCAN+rVV10": 0.15, "range": "0.03 eV, 22% of their mean size", "signs": "agree"}, "in_rev-vdW-DF2": {"move_off_the_site_Å": 0.91, "height_over_the_clean_face's_outermost_atoms_Å": -3.73, "nearest_neighbours_Å": {"Si": [2.43, 2.6, 2.6, 2.6, 2.6], "Ti": [2.73]}, "bader_charge_e": -0.68, "largest_move_of_a_film_atom_Å": 0.64, "it_and_its_neighbours_Å": "Br 0.00 0.00 -3.73; Si -1.95 1.35 -3.21; Si 0.24 2.17 -5.14; Si -1.95 -0.99 -5.14; Si 1.70 1.14 -2.13; Si -0.46 -1.99 -2.13; Ti -0.63 0.44 -1.11"}}, {"site_under_the_outermost_atoms_Å": 4.5, "the_guest_lies": "beside or over the vacancy, rather than in it", "formation_energy_eV": {"rev-vdW-DF2": 6.38, "RPBE": 6.99, "BEEF-vdW": 6.97, "r²SCAN+rVV10": 7.11, "range": "0.73 eV, 11% of their mean size", "signs": "agree"}, "in_rev-vdW-DF2": {"move_off_the_site_Å": 1.38, "height_over_the_clean_face's_outermost_atoms_Å": -3.28, "nearest_neighbours_Å": {"Si": [2.46, 2.57, 2.91, 2.98, 2.99], "Ti": [2.59, 2.79]}, "bader_charge_e": -0.65, "largest_move_of_a_film_atom_Å": 1.18, "it_and_its_neighbours_Å": "Br 0.00 0.00 -3.28; Si 0.70 2.35 -3.07; Si -1.93 -1.62 -2.81; Ti -0.86 0.99 -1.05; Ti -2.04 1.70 -4.15; Si 1.12 -2.67 -3.56; Si -1.95 -0.55 -5.47; Si 1.32 -0.55 -0.65"}}], "doubts": ["Some of these results are doubtful; see the notes after them."], "notes_on_the_results": {"doubts": ["The state at 4.5 Å isn't the lowest that was found. A structure with one of the film's atoms moved by over 1.5 Å lies 2.97 eV lower, in rev-vdW-DF2 on the structures' mesh, and such structures weren't sought for themselves."]}, "run_times": ["rev-vdW-DF2 single points on a crystal at several volumes in VASP, 2 runs (2 to 6 atoms): 539 to 1,139 s each on 16 vCPUs (AMD EPYC).", "RPBE single points on a crystal at several volumes in VASP, 2 runs (2 to 6 atoms): 63 to 303 s each on 16 vCPUs (AMD EPYC, Intel Xeon).", "BEEF-vdW single points on a crystal at several volumes in VASP, 2 runs (2 to 6 atoms): 542 to 1,017 s each on 16 vCPUs (AMD EPYC).", "r²SCAN+rVV10 single points on a crystal at several volumes in VASP, 2 runs (2 to 6 atoms): 160 to 1,072 s each on 16 vCPUs (AMD EPYC).", "a search with the learned potential PET-MAD, 5 runs (72 atoms): 45 to 106 s each on 16 vCPUs (AMD EPYC, Intel Xeon).", "rev-vdW-DF2 relaxation of a slab in VASP, with the learned potential PET-MAD choosing the steps, 10 runs (72 atoms): 470 to 1,617 s each on 16 vCPUs (AMD EPYC, Intel Xeon).", "rev-vdW-DF2 single point on a slab in VASP, with Bader's charges by critic2, 3 runs (72 atoms): 879 to 1,005 s each on 16 vCPUs (AMD EPYC, Intel Xeon).", "RPBE, BEEF-vdW and r²SCAN+rVV10 single points on a slab in VASP, 3 runs (72 atoms): 4,184 to 5,939 s each on 16 vCPUs (AMD EPYC, Intel Xeon).", "rev-vdW-DF2 test for spin in VASP, 3 runs (72 atoms): 1,034 to 1,118 s each on 16 vCPUs (Intel Xeon).", "rev-vdW-DF2 relaxation of a molecule, and its single points in four functionals, in VASP, 2 runs (2 atoms): 132 to 145 s each on 16 vCPUs (AMD EPYC)."]}